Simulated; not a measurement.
{"formula": "YScCr2O8", "space_group": "F222", "property": "electric field gradients and quadrupole couplings", "method": {"name": "r²SCAN+U (U = 1 eV on Cr)", "program": "dft", "known_error": "In our tests on 74 crystals, none a known magnet or with a U, 83 quadrupole couplings lay typically 10% from the measured ones, but small ones can be far off, and in four salts with nearly degenerate d orbitals Fe's Mössbauer splittings were mostly 1.6 to 3 times too large."}, "notes": ["The gradients are for atoms at rest. Vzz is the tensor's principal value of largest size. A coupling is the size of eQVzz/h, for the isotope's tabulated quadrupole moment Q (Stone, IAEA, INDC(NDS)-0833, 2021). A site's number counts its element's sites in the structure's order.", "The gradients are those of the magnetic state, whose order, uneven filling of the orbitals or slight distortion can give a site a gradient or an asymmetry that the structure's symmetry forbids. Where it makes a site's atoms differ, the largest is given. An NQR line leaves out the hyperfine field of that order, which would split it.", "The remaining notes are on the crystal's structure and ground state.", "r²SCAN+U can choose the wrong magnetic order, or give one to a crystal that really has none.", "With a U, an order of the d orbitals can distort a crystal far more than it really does."], "caution": "Some of these results are doubtful; see the notes after them.", "structure": {"cell": {"a": 6.14, "b": 9.797, "c": 9.885}, "sites": [["Y", "4a", 0, 0, 0], ["Sc", "4d", 0.25, 0.25, 0.75], ["Cr", "4b", 0, 0, 0.5], ["Cr", "4c", 0.25, 0.25, 0.25], ["O", "16k", 0.0681, 0.1561, 0.1625], ["O", "16k", 0.1722, 0.0942, 0.5969]], "relaxed_in": "r²SCAN+U (U = 1 eV on Cr)", "starting_structure": "a calculated one from the Alexandria database"}, "values": {"sites": {"Y": {"Vzz_1e21_V_per_m2": 5.64, "asymmetry": 0.42}, "Sc": {"Vzz_1e21_V_per_m2": 1.4, "asymmetry": 0.1, "Vzz_axis": "along a", "isotope": "45Sc", "quadrupole_coupling_size_MHz": 7.45, "highest_NQR_line_MHz": 1.59}, "Cr1": {"Vzz_1e21_V_per_m2": 9.82, "asymmetry": 0.62, "isotope": "53Cr", "quadrupole_coupling_size_MHz": 35.6, "highest_NQR_line_MHz": 18.9}, "Cr2": {"Vzz_1e21_V_per_m2": 11.1, "asymmetry": 0.52, "isotope": "53Cr", "quadrupole_coupling_size_MHz": 40.4, "highest_NQR_line_MHz": 21.1}, "O1": {"Vzz_1e21_V_per_m2": 3.99, "asymmetry": 0.98, "isotope": "17O", "quadrupole_coupling_size_MHz": 2.47, "highest_NQR_line_MHz": 0.656}, "O2": {"Vzz_1e21_V_per_m2": 4.42, "asymmetry": 0.91, "isotope": "17O", "quadrupole_coupling_size_MHz": 2.73, "highest_NQR_line_MHz": 0.734}}}, "ground_state": {"method": "r²SCAN+U", "program": "dft", "energy_above_hull_meV_per_atom": 64, "magnetic_order": "ferromagnetic"}, "notes_on_the_results": {"notes": ["Where the asymmetry is near 1, Vzz's sign and axis say little.", "The remaining notes are on the crystal's structure and ground state.", "The crystal's structure is within 0.1 Å of space group I-4m2.", "The crystal's relaxation began in space group I-4m2 with 12 atoms in the primitive cell, and didn't keep that symmetry.", "The electrons with a U may settle in several states, and this is the lowest that a search found in this cell.", "In our tests on oxides of tetravalent or pentavalent Cr, so narrow a gap in r²SCAN with a U was typically a quarter of HSE06's. So it may be several times too narrow, though the only one that we could set against measurement was too wide."]}, "run_times": {"this_property": ["r²SCAN+U single point with electric field gradients (12 atoms, 256 k-points, spin-polarised): 65 s on 4 vCPUs (AMD EPYC)."]}}